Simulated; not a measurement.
{"formula": "Cs2HgSb4S8", "space_group": "P-1", "property": "electric field gradients and quadrupole couplings", "method": {"name": "r²SCAN+rVV10", "program": "dft", "known_error": "These runs use's own PAW data, which differ from the ground state's."}, "notes": ["The gradients are for atoms at rest. Vzz is the tensor's principal value of largest size. A coupling is the size of eQVzz/h, for the isotope's tabulated quadrupole moment Q (Stone, IAEA, INDC(NDS)-0833, 2021). A site's number counts its element's sites in the structure's order.", "Spin–orbit coupling is left out, which can move the gradients at and beside Hg and Sb. In our tests it moved some heavy elements' by next to nothing, and Bi's in Bi₂Se₃ by over half.", "We haven't compared a gradient at Hg with measurement, so the known error doesn't cover it.", "The remaining notes are on the crystal's structure and ground state.", "The gap in r²SCAN+rVV10 is typically 20 to 30% too narrow, by our tests."], "caution": "Some of these results are doubtful; see the notes after them.", "values": {"sites": {"Cs1": {"Vzz_1e21_V_per_m2": -3.19, "asymmetry": 0.67, "isotope": "133Cs", "quadrupole_coupling_size_MHz": 0.265, "highest_NQR_line_MHz": 0.054}, "Cs2": {"Vzz_1e21_V_per_m2": 3.79, "asymmetry": 0.49, "isotope": "133Cs", "quadrupole_coupling_size_MHz": 0.314, "highest_NQR_line_MHz": 0.066}, "Hg": {"Vzz_1e21_V_per_m2": -29.5, "asymmetry": 0.29, "Vzz_axis": "at 20° to its shortest bond (to S)", "isotope": "201Hg", "quadrupole_coupling_size_MHz": 276, "highest_NQR_line_MHz": 140}, "Sb1": {"Vzz_1e21_V_per_m2": -27.3, "asymmetry": 0.14, "isotope": "121Sb", "quadrupole_coupling_size_MHz": 358, "highest_NQR_line_MHz": 107}, "Sb2": {"Vzz_1e21_V_per_m2": -29.6, "asymmetry": 0.24, "isotope": "121Sb", "quadrupole_coupling_size_MHz": 388, "highest_NQR_line_MHz": 115}, "Sb3": {"Vzz_1e21_V_per_m2": -28.0, "asymmetry": 0.29, "isotope": "121Sb", "quadrupole_coupling_size_MHz": 367, "highest_NQR_line_MHz": 108}, "Sb4": {"Vzz_1e21_V_per_m2": -24.9, "asymmetry": 0.31, "isotope": "121Sb", "quadrupole_coupling_size_MHz": 328, "highest_NQR_line_MHz": 96.5}, "S1": {"Vzz_1e21_V_per_m2": 13.3, "asymmetry": 0.6, "isotope": "33S", "quadrupole_coupling_size_MHz": 22.3, "highest_NQR_line_MHz": 11.8}, "S2": {"Vzz_1e21_V_per_m2": -14.2, "asymmetry": 0.57, "isotope": "33S", "quadrupole_coupling_size_MHz": 23.8, "highest_NQR_line_MHz": 12.5}, "S3": {"Vzz_1e21_V_per_m2": -12.2, "asymmetry": 0.76, "isotope": "33S", "quadrupole_coupling_size_MHz": 20.5, "highest_NQR_line_MHz": 11.2}, "S4": {"Vzz_1e21_V_per_m2": -13.9, "asymmetry": 0.53, "isotope": "33S", "quadrupole_coupling_size_MHz": 23.4, "highest_NQR_line_MHz": 12.2}, "S5": {"Vzz_1e21_V_per_m2": 9.89, "asymmetry": 0.99, "isotope": "33S", "quadrupole_coupling_size_MHz": 16.6, "highest_NQR_line_MHz": 9.55}, "S6": {"Vzz_1e21_V_per_m2": -13.7, "asymmetry": 0.43, "isotope": "33S", "quadrupole_coupling_size_MHz": 23.1, "highest_NQR_line_MHz": 11.9}, "S7": {"Vzz_1e21_V_per_m2": -14.2, "asymmetry": 0.43, "isotope": "33S", "quadrupole_coupling_size_MHz": 23.8, "highest_NQR_line_MHz": 12.3}, "S8": {"Vzz_1e21_V_per_m2": -14.8, "asymmetry": 0.59, "isotope": "33S", "quadrupole_coupling_size_MHz": 24.9, "highest_NQR_line_MHz": 13.1}}}, "structure": {"cell": {"a": 7.397, "b": 10.677, "c": 11.761, "alpha": 99.04, "beta": 92.97, "gamma": 92.27}, "sites": [["Cs", "2i", 0.2286, 0.3979, 0.379], ["Cs", "2i", 0.245, 0.9758, 0.6168], ["Hg", "2i", 0.3093, 0.3398, 0.7213], ["Sb", "2i", 0.0966, 0.3271, 0.9943], ["Sb", "2i", 0.2085, 0.7567, 0.2803], ["Sb", "2i", 0.2904, 0.0387, 0.109], ["Sb", "2i", 0.3946, 0.67, 0.9442], ["S", "2i", 0.0117, 0.2565, 0.5808], ["S", "2i", 0.0321, 0.1765, 0.1305], ["S", "2i", 0.1749, 0.5396, 0.8054], ["S", "2i", 0.2437, 0.9921, 0.307], ["S", "2i", 0.2923, 0.1846, 0.883], ["S", "2i", 0.3468, 0.4651, 0.1075], ["S", "2i", 0.4569, 0.7228, 0.4146], ["S", "2i", 0.4734, 0.8067, 0.7981]], "relaxed_in": "r²SCAN+rVV10", "starting_structure": "a measured one from the Crystallography Open Database"}, "ground_state": {"method": "r²SCAN+rVV10", "program": "dft", "energy_above_hull_meV_per_atom": 5, "magnetic_order": "none"}, "notes_on_the_results": {"notes": ["Where the asymmetry is near 1, Vzz's sign and axis say little."]}, "run_times": {"this_property": ["r²SCAN+rVV10 single point with electric field gradients (30 atoms, 48 k-points): 2.9 min on 4 vCPUs (Intel Xeon)."]}}